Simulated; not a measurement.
{"formula": "AgHg2InSe4", "space_group": "Cm", "property": "Bader charges", "method": {"name": "r²SCAN+rVV10, with Bader's analysis of the density", "program": "our DFT code", "known_error": "In our tests on over 100 crystals, our DFT code's and VASP's mean charges of an element differed by 0.01 e in the median, and by about 0.3 e at most, in perchlorates, where our DFT code's match a calculation with all the electrons."}, "notes": ["Sites are numbered by element in the order of the structure's list, and are given only where an element's atoms differ by 0.05 e or more.", "A Bader charge is not an oxidation state: in a salt it's usually smaller, and in an alloy it also counts how the atoms share the space.", "Our own script averages the atoms' charges, and gives any maximum of the density on a bond between two like atoms of a non-metal or metalloid to those atoms.", "Electrons between the atoms, as in an electride, count as an atom's unless the density has a maximum there.", "The values leave out spin–orbit coupling.", "The remaining notes are on the crystal's structure and ground state.", "r²SCAN+rVV10 puts Cu's and Ag's filled d levels too high, so such a compound's gap is typically 0.6 to 1.1 eV too narrow, and can close."], "values": {"mean_charges_e": {"Ag": 0.32, "Hg": 0.42, "In": 1.13, "Se": -0.58}, "charges_of_unlike_sites_e": {"Se1": -0.67, "Se2": -0.59, "Se3": -0.63, "Se4": -0.42}, "mean_basin_volumes_Å3": {"Ag": 23.9, "Hg": 26.9, "In": 21.5, "Se": 31.5}}, "structure": {"cell": {"a": 15.786, "b": 4.29, "c": 7.438, "beta": 116.58}, "sites": [["Ag", "2a", 0, 0, 0], ["Hg", "2a", 0.2285, 0, 0.8406], ["Hg", "2a", 0.7594, 0, 0.4211], ["In", "2a", 0.4927, 0, 0.4447], ["Se", "2a", 0.0417, 0, 0.6841], ["Se", "2a", 0.3079, 0, 0.2674], ["Se", "2a", 0.57, 0, 0.2079], ["Se", "2a", 0.8151, 0, 0.8065]], "relaxed_in": "r²SCAN+rVV10", "starting_structure": "a calculated one, made by putting other elements into a structure from the Materials Project or the Crystallography Open Database and relaxing it with the learned potential PET-OMat"}, "ground_state": {"method": "r²SCAN+rVV10", "program": "our DFT code", "energy_above_hull_meV_per_atom": 29, "magnetic_order": "none"}, "run_times": {"this_property": ["Our DFT code, r²SCAN+rVV10 single point with Bader charges (8 atoms, 432 k-points): 24 s on 16 vCPUs (AMD EPYC)."]}}